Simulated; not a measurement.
{"formula": "CdInPSe", "space_group": "R3m", "property": "point defect", "of": {"defect": "Y on Cd's site"}, "method": {"name": "r²SCAN+rVV10 supercell at one k-point, searched from several starting structures in PBEsol, corrected for its size, and set against HSE06's band edges", "program": "VASP 6.6.1, with our DFT code for the band edges and the permittivity, and pydefect 0.10.1 for the correction"}, "notes": ["Charges from +1 to −1 were calculated, in a supercell of 48 atoms whose images lie 11.2 Å apart. There, at one mean-value k-point, away from Γ, VASP relaxed eleven defect structures with PBEsol, and then, with r²SCAN+rVV10, the best at each charge that the defect held. A relaxation stops, often at its first step in the second functional, once it is predicted to gain under 4 meV more in the first or 8 meV in the second, and that gain is counted. One that runs out of steps may have up to 50 meV left. The size correction (after Kumagai and Oba) uses a static permittivity of 11.3 to 11.4 by axis.", "Only the nearest neighbours are listed, so longer bonds may be left out."], "caution": "Some of these results are doubtful; see the notes after them.", "values": {"host_band_gap_eV": 1.36, "stable_charges": [1, 0], "transition_levels": [{"charges": "+1/0", "above_valence_band_eV": 1.35, "below_conduction_band_eV": 0.01, "kind": "shallow donor"}], "formation_energy_with_fermi_level_at_valence_band_top_eV": {"+1": 0.17, "0": 1.52}, "formation_energy_with_fermi_level_in_mid_gap_eV": 0.85, "growth_for_these_energies": {"favours_the_defect": "most", "chemical_potentials_from_elements_at_0_K_eV": {"Y": -3.3, "Cd": 0.0}, "in_equilibrium_with": ["the phases into which the crystal would decompose, in its place", "elemental Cd", "solid CdSe from the Materials Project", "solid Y₂Se₃ from the Materials Project"]}}, "structure": {"cell": {"a": 4.211, "c": 20.953}, "sites": [["Cd", "3a", 0, 0, 0], ["In", "3a", 0, 0, 0.4903], ["P", "3a", 0, 0, 0.1207], ["Se", "3a", 0, 0, 0.6165]], "relaxed_in": "r²SCAN+rVV10", "starting_structure": "a calculated one, made by putting other elements into a structure from the Materials Project or the Crystallography Open Database and relaxing it with the learned potential PET-OMat"}, "ground_state": {"method": "r²SCAN+rVV10", "program": "our DFT code", "energy_above_hull_meV_per_atom": 18, "magnetic_order": "none"}, "notes_on_the_results": {"notes": ["Aligned by the mean electrostatic potential, HSE06's valence-band top lies 0.24 eV below r²SCAN+rVV10's, and its conduction-band bottom 0.17 eV above r²SCAN+rVV10's, whose gap is 0.96 eV with the supercell's settings. Unless it is said below, a deep level stays put while those edges move, so its depth changes by that edge's shift.", "The level (+1/0) is shallow: no deeper state of its electron was found by a search that began in PBEsol, and a hydrogen-like model with a calculated band mass of 0.098 free-electron masses binds it by roughly 0.01 eV.", "At a charge of +1, it has 1 P at 2.70 Å and 3 Se at 2.71 Å, where Cd had 1 P at 2.53 Å and 3 Se at 2.65 Å.", "These energies put the crystal 18 meV per atom above its competing phases of other formulas, which is within the functional's error, so it is taken as level with them, which narrows the chemical potentials' range or fixes them.", "At a charge of −1 the extra electrons spread widely from each of the search's usual starting structures that settled in PBEsol, whose conduction band lies too low. So four distorted starting structures were relaxed again at a k-point where that band lies 0.36 eV higher. The lowest structure that kept those electrons localised was relaxed in r²SCAN+rVV10 at the usual k-point, but gave no such state there. A DX centre isn't ruled out.", "With the Fermi level at the valence-band top, the formation energy is 5.20 eV at a charge of −1. By these runs that charge is never stable, and in a larger cell the defect may not keep it.", "The remaining notes are on the crystal's structure and ground state.", "At its size, the gap in r²SCAN+rVV10 is typically 20 to 40% too narrow, by our tests, and can be under half the real one."], "on_the_method": {"known_error": "Twenty donors' levels were 0.15 eV from measured ones on average, but the seven deeper than 0.1 eV were 0.4 off and the worst 1.4; formation energies were 0.5 eV off for Schottky and Frenkel pairs, nearly all in halides, and a like calculation of neutral oxygen vacancies was 0.8 eV off."}}, "run_times": {"this_property": ["Our DFT code, r²SCAN single point, 2 runs (4 atoms): 6 s (108 k-points) and 8 s (392 k-points) on 4 vCPUs (AMD EPYC).", "Our DFT code, r²SCAN single point with band energies, 5 runs (4 atoms): from 7 s (242 k-points, bands at 12 k-points) to 17 s (242 k-points, bands at 150 k-points) on 4 vCPUs (AMD EPYC), summing to 50 s.", "Our DFT code, HSE06 single point with band energies (4 atoms, 196 k-points, bands at 1 k-point): 36 s on 16 vCPUs (AMD EPYC).", "Our DFT code, r²SCAN DFPT Γ-point phonons, permittivity and Born charges with their ground state (4 atoms, 242 k-points, 1,323-point k-mesh for the density and further k-points of its own for the field's response): 41 s on 16 vCPUs (AMD EPYC).", "pydefect, finite-size charge corrections, 11 runs: 2 to 3 s each on 4 vCPUs (AMD EPYC), summing to 30 s.", "Its runs, timed or not, include those on the perfect crystal, and any on an element, but not those behind its hull of competing phases."]}}